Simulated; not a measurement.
{"formula": "CaGeBr", "space_group": "R-3m", "property": "spin–orbit splittings at the band edges", "method": {"name": "r²SCAN with spin–orbit coupling", "program": "dft", "known_error": "In our tests on 11 semiconductors with no atom heavier than tellurium, r²SCAN's split-off energies were typically 5% under the measured ones (in Carrier and Wei, arXiv:cond-mat/0403409), while its gaps are usually too narrow, and its spin splittings have had only one test against measurement (Sakano et al., arXiv:1205.3005)."}, "notes": ["The bands, and so the gap, were made self-consistent with spin–orbit coupling, with no atom moved.", "The crystal has an inversion, which with time reversal keeps every level twofold, so no band's spins are split.", "Coordinates of k are in the reciprocal axes of the conventional cell."], "caution": "The crystal's structure or ground state is in some doubt; see the notes after the results.", "values": {"r²SCAN_gap_without_the_coupling_eV": 0.53, "r²SCAN_gap_with_the_coupling_eV": 0.52, "valence_top_at": "zone-boundary point k = (0, 0, 1.5)", "conduction_bottom_at": "zone-boundary point k = (0, 0, 1.5)", "valence_spin_splitting_meV": 0, "valence_spin_splitting_coefficient_α_eV_Å": 0, "conduction_spin_splitting_meV": 0, "conduction_spin_splitting_coefficient_α_eV_Å": 0}, "structure": {"cell": {"a": 4.059, "c": 34.029}, "sites": [["Ca", "6c", 0, 0, 0.0721], ["Ge", "6c", 0, 0, 0.3486], ["Br", "6c", 0, 0, 0.2133]], "relaxed_in": "r²SCAN+rVV10", "starting_structure": "a calculated one from the Alexandria database"}, "ground_state": {"method": "r²SCAN+rVV10", "program": "dft", "energy_above_hull_meV_per_atom": 34, "magnetic_order": "none"}, "notes_on_the_results": {"notes": ["Without the coupling, neither edge is a threefold level that lies clear of the other bands, so no split-off energy is given.", "The remaining notes are on the crystal's structure and ground state.", "At its size, the gap in r²SCAN+rVV10 is typically 20 to 40% too narrow, by our tests, and can be under half the real one."]}, "run_times": {"this_property": ["r²SCAN single point, 2 runs (6 atoms): 6 s (100 k-points) and 8 s (338 k-points) on 4 vCPUs (Intel Xeon).", "r²SCAN single point with band energies, 2 runs (6 atoms, 169 k-points): 8 s (bands at 3 k-points) and 14 s (bands at 88 k-points) on 4 vCPUs (Intel Xeon).", "r²SCAN+SOC single point with band energies (6 atoms, 100 k-points, with a search for the band edges over many further k-points): 11 s on 16 vCPUs (Intel Xeon).", "Together these used 5.3 vCPU-minutes."]}}